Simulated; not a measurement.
{"material": "ZrO2 with Zn on 6.25% of the cation sites and compensating vacancies on 3.12% of the O sites, stress-free", "series": ["ZrO2 with 2 X on cation sites and 2 anion vacancies, in a cell of 32 formula units, stress-free: the element X changes", "Fluorite oxides with 2 Zn on cation sites and 2 anion vacancies, in a cell of 32 formula units, stress-free: the host changes", "ZrO2 with n Zn on cation sites and n anion vacancies, in a cell of 32 formula units, stress-free: the number n changes"], "method": "Plane-wave PAW DFT in our DFT code, with static nuclei, in a neutral periodic cell of 32 formula units, Zr30Zn2O62. Structures were searched with the learned potential PET-MAD, which also proposed the steps, and relaxed on r²SCAN+rVV10's forces at the k-point (¼, ¼, ¼). Values in r²SCAN, PBEsol and LDA are each relaxed again in that functional, on its own lattice, and HSE06's are single points on the r²SCAN+rVV10 structures. Energies, gaps and charges are taken on four k-points that include Γ, after a search for lower electronic states, which also tries spin in the main method, and in the others if the gap is narrow. A gap is between the last filled and the first empty level there, a defect's included. The smooth cutoff is centred at 570 eV, or 510 eV in HSE06. The cell's edges are free and its angles held, but for the monoclinic phase's own. The polar phase's long axis is a, its polar and spacer layers alternate along b, and its polar axis is c. Space groups are those of the pure oxides. Each phase was tested for a plateau by relaxing its atoms further, towards 0.001 eV/Å, and then its cell if they moved, and any fall of over 0.5 meV per formula unit was kept. The cations are in one fixed quasi-random arrangement. Coordinations are Hoppe's effective ones, with their weighted bond lengths. PET-MAD tried each compensating vacancy or guest anion on each site in turn, separately in each stress-free phase. With several such vacancies that reaches only a few of their arrangements, so a phase's lowest one may lie several to tens of meV per formula unit under the one that is given. The search for the tetragonal phase leans against forms in which Hf and Zr lose their eighth bond, and of two searches for a sevenfold phase, one that keeps it whole is preferred to one that half collapses. Two cells' levels are lined up by the mean electrostatic potential at their O atoms. There is no vibrational, surface or interface energy.", "known_errors": ["The checks against measurements give mean differences, for r²SCAN+rVV10 unless another method is named. Our marks were set beforehand. A value's is in brackets, and changes between compositions or stresses have to be within 50% of their size, with 80% going the right way.", "The polar phase's lattice constants, against measured ones of HfO2 with Ce, Y or Zr and of ZrO2: 0.6% off on 16 values (mark 1%). This met our marks.", "The HSE06 gap, against a film of Hf0.5Zr0.5O2: 6% too high on 1 value (mark 10%). This met our marks.", "The tetragonal phase's energy over the monoclinic's at 0 K, against the heats of that change in hot HfO2 and ZrO2: 28% too high on 2 values (mark 30%); the change is 98% off. This missed our marks.", "Whether the dopants with which one lab found a high remanent polarisation (Y, La, Sr, Ba, Nd, Sm and Er) favour polar over monoclinic HfO2, at 6.25%, more than those with a low one (Al, Ga, In, Mg, Co and Ni): 42 of 42 pairs go the right way. This met our marks. The order within either group wasn't tested.", "Which way HfO2's phases move with more Y, Sr, Ba, Mg or Ce, against experiment: 5 of 6 go the right way. This met our marks. The wrong one is Mg's.", "Other dopants weren't checked, nor the effects of vacancies or strain.", "VASP's r²SCAN+rVV10 differs by 6% on 23 energies (of 36 meV per formula unit on average).", "In undoped crystals, on 33 energies (of 47 meV per formula unit on average), the differences from the RPA are 6% for r²SCAN+rVV10, 33% for r²SCAN, 13% for PBEsol, 35% for LDA and 50% for HSE06.", "A doped cell's stress-free phases are searched twice, the second time harder. So a lower form may remain.", "Another quasi-random arrangement of the dopants changed 84 energies between phases by 24% on average, and 28 meV per formula unit at most."], "energy_over_the_polar_phase_meV_per_formula_unit": {"monoclinic (P2₁/c)": {"r²SCAN+rVV10": -36.3, "r²SCAN": -51.6, "PBEsol": -52.1, "LDA": -39.4, "HSE06": -63.8, "methods_agree_on_the_sign": "yes"}, "antipolar orthorhombic (Pbca)": {"r²SCAN+rVV10": -8.5, "r²SCAN": -4.8, "PBEsol": -6.0, "LDA": -8.6, "HSE06": -2.3, "methods_agree_on_the_sign": "yes"}, "tetragonal (P4₂/nmc)": {"r²SCAN+rVV10": -16.8, "r²SCAN": -11.9, "PBEsol": -15.9, "LDA": -32.1, "HSE06": -10.5, "methods_agree_on_the_sign": "yes"}}, "lowest_of_these": {"r²SCAN+rVV10": "monoclinic", "r²SCAN": "monoclinic", "PBEsol": "monoclinic", "LDA": "monoclinic", "HSE06": "monoclinic"}, "r²SCAN+rVV10_over_the_polar_phase_in_two_other_quasi_random_arrangements_searched_once_meV_per_formula_unit": [{"monoclinic": -24.5, "antipolar": -15.1, "tetragonal": -8.6}, {"monoclinic": -27.1, "antipolar": 3.3, "tetragonal": -13.9}], "changes": {"from": "ZrO2, stress-free", "the monoclinic (P2₁/c) phase's energy over the polar phase's, in meV per formula unit": {"r²SCAN+rVV10": -2.1, "r²SCAN": -1.2, "PBEsol": 0.6, "LDA": 0.1, "HSE06": -1.1, "methods_agree_on_the_sign": "too close to tell"}, "the antipolar orthorhombic (Pbca) phase's energy over the polar phase's, in meV per formula unit": {"r²SCAN+rVV10": 5.3, "r²SCAN": 5.2, "PBEsol": 5.2, "LDA": 4.6, "HSE06": 5.1, "methods_agree_on_the_sign": "yes"}, "the tetragonal (P4₂/nmc) phase's energy over the polar phase's, in meV per formula unit": {"r²SCAN+rVV10": -43.6, "r²SCAN": -42.3, "PBEsol": -41.9, "LDA": -42.2, "HSE06": -42.2, "methods_agree_on_the_sign": "yes"}, "the polar phase's gap, in eV": {"r²SCAN+rVV10": -0.45, "r²SCAN": -0.37, "PBEsol": -0.32, "LDA": -0.38, "HSE06": -0.39, "methods_agree_on_the_sign": "yes"}, "the polar phase's last filled and first empty levels, in eV": {"HSE06": [0.13, -0.25]}}, "phases": {"polar orthorhombic (Pca2₁)": {"search": "PET-MAD relaxed 227 starts, of which 187 kept this phase, and r²SCAN+rVV10 refined 18.", "r²SCAN+rVV10": {"a_b_c_A": [5.244, 5.065, 5.098], "volume_per_cation_site_A3": 33.85, "by_element": {"Zn": {"coordination": 5.0, "bond_A": 2.078, "bader_charge_e": 1.38}, "Zr": {"coordination": 6.6, "bond_A": 2.138, "bader_charge_e": 2.68}, "O": {"coordination": 3.4, "bond_A": 2.135, "bader_charge_e": -1.34}}, "mean_anion_shifts_from_fluorite_A": {"tetragonal_along_a": 0.326, "polar_along_c": 0.239, "antipolar_along_c": 0.246}, "rms_shift_from_the_pure_phase_A": 0.15}, "r²SCAN": {"a_b_c_A": [5.262, 5.076, 5.111]}, "PBEsol": {"a_b_c_A": [5.233, 5.054, 5.087]}, "LDA": {"a_b_c_A": [5.184, 5.02, 5.047]}, "gap_eV": {"r²SCAN+rVV10": 3.95, "r²SCAN": 4.03, "PBEsol": 3.55, "LDA": 3.52, "HSE06": 5.13}, "lowest_sites_found": [{"what": "anion vacancy", "bonded_sites": ["Zn", "Zr", "Zr"], "nearest_dopant_A": 2.2, "nearest_vacancy_A": 3.0}, {"what": "anion vacancy", "bonded_sites": ["Zn", "Zr", "Zr"], "nearest_dopant_A": 2.0, "nearest_vacancy_A": 3.0}]}, "monoclinic (P2₁/c)": {"search": "PET-MAD relaxed 171 starts, of which 171 kept this phase, and r²SCAN+rVV10 refined 17.", "r²SCAN+rVV10": {"a_b_c_A": [5.3, 5.142, 5.205], "angles_deg": [90.0, 90.0, 99.3], "volume_per_cation_site_A3": 34.98, "by_element": {"Zn": {"coordination": 5.2, "bond_A": 2.075, "bader_charge_e": 1.38}, "Zr": {"coordination": 6.6, "bond_A": 2.135, "bader_charge_e": 2.68}, "O": {"coordination": 3.4, "bond_A": 2.133, "bader_charge_e": -1.34}}}, "r²SCAN": {"a_b_c_A": [5.33, 5.163, 5.204], "angles_deg": [90.0, 90.0, 99.5]}, "PBEsol": {"a_b_c_A": [5.298, 5.138, 5.19], "angles_deg": [90.0, 90.0, 99.7]}, "LDA": {"a_b_c_A": [5.245, 5.095, 5.157], "angles_deg": [90.0, 90.0, 99.7]}, "gap_eV": {"r²SCAN+rVV10": 3.84, "r²SCAN": 3.9, "PBEsol": 3.45, "LDA": 3.39, "HSE06": 5.02}, "last_filled_and_first_empty_levels'_shifts_from_the_polar_phase_eV": {"HSE06": [-0.05, -0.17]}, "lowest_sites_found": [{"what": "anion vacancy", "bonded_sites": ["Zn", "Zr", "Zr"], "nearest_dopant_A": 2.1, "nearest_vacancy_A": 2.9}, {"what": "anion vacancy", "bonded_sites": ["Zn", "Zr", "Zr"], "nearest_dopant_A": 2.0, "nearest_vacancy_A": 2.9}]}, "antipolar orthorhombic (Pbca)": {"search": "PET-MAD relaxed 171 starts, of which 171 kept this phase, and r²SCAN+rVV10 refined 14.", "r²SCAN+rVV10": {"a_b_c_A": [5.219, 5.038, 5.11], "volume_per_cation_site_A3": 33.59, "by_element": {"Zn": {"coordination": 5.1, "bond_A": 2.094, "bader_charge_e": 1.38}, "Zr": {"coordination": 6.7, "bond_A": 2.142, "bader_charge_e": 2.68}, "O": {"coordination": 3.4, "bond_A": 2.139, "bader_charge_e": -1.34}}}, "r²SCAN": {"a_b_c_A": [5.23, 5.051, 5.124]}, "PBEsol": {"a_b_c_A": [5.207, 5.028, 5.098]}, "LDA": {"a_b_c_A": [5.166, 4.992, 5.057]}, "gap_eV": {"r²SCAN+rVV10": 3.91, "r²SCAN": 3.96, "PBEsol": 3.45, "LDA": 3.42, "HSE06": 5.1}, "last_filled_and_first_empty_levels'_shifts_from_the_polar_phase_eV": {"HSE06": [-0.05, -0.08]}, "lowest_sites_found": [{"what": "anion vacancy", "bonded_sites": ["Zn", "Zr", "Zr"], "nearest_dopant_A": 2.1, "nearest_vacancy_A": 4.7}, {"what": "anion vacancy", "bonded_sites": ["Zn", "Zr", "Zr"], "nearest_dopant_A": 2.0, "nearest_vacancy_A": 4.7}]}, "tetragonal (P4₂/nmc)": {"search": "PET-MAD relaxed 171 starts, of which 171 kept this phase, and r²SCAN+rVV10 refined 11.", "r²SCAN+rVV10": {"a_b_c_A": [5.174, 5.086, 5.08], "volume_per_cation_site_A3": 33.42, "by_element": {"Zn": {"coordination": 3.9, "bond_A": 2.003, "bader_charge_e": 1.38}, "Zr": {"coordination": 6.6, "bond_A": 2.15, "bader_charge_e": 2.69}, "O": {"coordination": 3.4, "bond_A": 2.145, "bader_charge_e": -1.35}}, "rms_shift_from_the_pure_phase_A": 0.18, "share_of_Hf_and_Zr_with_eight_bonds_of_those_that_vacancies_allow": 0.98}, "r²SCAN": {"a_b_c_A": [5.198, 5.099, 5.093]}, "PBEsol": {"a_b_c_A": [5.159, 5.076, 5.07]}, "LDA": {"a_b_c_A": [5.096, 5.035, 5.031]}, "gap_eV": {"r²SCAN+rVV10": 4.37, "r²SCAN": 4.41, "PBEsol": 3.91, "LDA": 3.87, "HSE06": 5.53}, "last_filled_and_first_empty_levels'_shifts_from_the_polar_phase_eV": {"HSE06": [-0.19, 0.22]}, "lowest_sites_found": [{"what": "anion vacancy", "bonded_sites": ["Zn", "Zr", "Zr", "Zr"], "nearest_dopant_A": 2.1, "nearest_vacancy_A": 5.7}, {"what": "anion vacancy", "bonded_sites": ["Zn", "Zr", "Zr", "Zr"], "nearest_dopant_A": 2.1, "nearest_vacancy_A": 5.7}]}, "non-polar orthorhombic (Pbcn)": {"search": "PET-MAD relaxed 395 starts, of which 14 kept this phase, and r²SCAN+rVV10 refined 2.", "not_found": "In r²SCAN+rVV10 it relaxed to a structure nearer to the polar phase. It ended 0.12 Å rms from the pure polar phase, with 0 atoms over 0.7 Å from its sites, and 9% of the way to the monoclinic phase. That end lies at +14.0 meV per formula unit from the polar phase."}}, "r²SCAN+rVV10_structure_of_the_polar_phase": {"cell_A": [[10.489, 0.0, 0.0], [0.0, 10.13, 0.0], [0.0, 0.0, 10.196]], "fractional_positions": {"Zn": "0.0167 0.9885 0.0225; 0.2271 0.5382 0.2411", "Zr": "0.0195 0.0079 0.4936; 0.9922 0.2427 0.2383; 0.9881 0.2387 0.7491; 0.0191 0.5109 0.0033; 0.9970 0.5154 0.5092; 0.9841 0.7411 0.2544; 0.9827 0.7513 0.7594; 0.2360 0.0123 0.2494; 0.2293 0.9998 0.7568; 0.2516 0.2358 0.9861; 0.2761 0.2219 0.5107; 0.2336 0.5079 0.7446; 0.2632 0.7425 0.9956; 0.2616 0.7384 0.4983; 0.5111 0.0090 0.0055; 0.5213 0.0004 0.4995; 0.5031 0.2402 0.2617; 0.4887 0.2445 0.7545; 0.5114 0.5115 0.9947; 0.5081 0.5079 0.4919; 0.4816 0.7404 0.2466; 0.4828 0.7413 0.7463; 0.7439 0.0094 0.2424; 0.7345 0.0104 0.7536; 0.7689 0.2414 0.9963; 0.7738 0.2412 0.4967; 0.7322 0.5094 0.2460; 0.7327 0.5095 0.7496; 0.7670 0.7446 0.9990; 0.7610 0.7456 0.5033", "O": "0.1399 0.1431 0.1255; 0.1282 0.1600 0.3770; 0.1378 0.1340 0.6253; 0.1183 0.1481 0.8691; 0.1042 0.4017 0.1712; 0.0834 0.3951 0.6480; 0.1790 0.4071 0.9146; 0.1252 0.6636 0.1223; 0.1086 0.6248 0.3817; 0.1310 0.6422 0.6270; 0.1147 0.6388 0.8739; 0.0651 0.9164 0.2096; 0.1903 0.9134 0.4324; 0.0648 0.9076 0.6738; 0.1761 0.9045 0.9264; 0.3845 0.1437 0.1311; 0.3785 0.0995 0.3790; 0.3896 0.1045 0.6281; 0.3627 0.1036 0.8785; 0.4008 0.3512 0.4072; 0.3240 0.3408 0.6712; 0.4232 0.3450 0.9281; 0.3830 0.6099 0.1184; 0.3573 0.6088 0.3681; 0.3815 0.6036 0.6194; 0.3648 0.6077 0.8687; 0.3230 0.8548 0.1676; 0.4357 0.8350 0.4305; 0.3153 0.8367 0.6780; 0.4323 0.8440 0.9238; 0.6399 0.1457 0.1274; 0.6252 0.1394 0.3776; 0.6402 0.1459 0.6267; 0.6086 0.1417 0.8801; 0.5580 0.4077 0.1717; 0.6673 0.3948 0.4134; 0.5682 0.4060 0.6691; 0.6763 0.4046 0.9188; 0.6327 0.6430 0.1239; 0.6093 0.6396 0.3730; 0.6303 0.6404 0.6219; 0.6150 0.6457 0.8727; 0.5666 0.9141 0.1828; 0.6880 0.9100 0.4260; 0.5673 0.9075 0.6764; 0.6790 0.9133 0.9339; 0.8873 0.1069 0.1168; 0.8754 0.1085 0.3689; 0.8897 0.1093 0.6180; 0.8551 0.1246 0.8603; 0.8264 0.3467 0.1712; 0.9391 0.3489 0.4140; 0.8283 0.3553 0.6606; 0.9337 0.3489 0.9216; 0.8841 0.6025 0.1293; 0.8532 0.6076 0.3792; 0.8808 0.6141 0.6319; 0.8633 0.6061 0.8785; 0.8171 0.8366 0.1815; 0.9359 0.8354 0.4383; 0.8128 0.8429 0.6821; 0.9271 0.8437 0.9298"}}, "run_times": ["one phase's search with PET-MAD, and its r²SCAN+rVV10 relaxations in our DFT code, 20 runs (94 atoms): 545 to 4,365 s each on 8 vCPUs (AMD EPYC, Intel Xeon).", "tighter r²SCAN+rVV10 relaxations of the phases in our DFT code, 12 runs (94 atoms): 38 to 486 s each on 8 vCPUs (AMD EPYC, Intel Xeon).", "r²SCAN+rVV10 single points in our DFT code, with a search for lower electronic states and Bader charges (94 atoms): 655 s on 16 vCPUs (AMD EPYC).", "the phases, bands and saddle relaxed again in r²SCAN, in our DFT code, with steps from PET-MAD (94 atoms): 1,343 s on 8 vCPUs (AMD EPYC).", "tighter r²SCAN relaxations of the phases in our DFT code (94 atoms): 565 s on 8 vCPUs (Intel Xeon).", "r²SCAN single points in our DFT code, with a search for lower electronic states (94 atoms): 214 s on 16 vCPUs (AMD EPYC).", "the phases, bands and saddle relaxed again in PBEsol, in our DFT code, with steps from PET-MAD (94 atoms): 2,330 s on 8 vCPUs (AMD EPYC).", "tighter PBEsol relaxations of the phases in our DFT code (94 atoms): 477 s on 8 vCPUs (Intel Xeon).", "PBEsol single points in our DFT code, with a search for lower electronic states (94 atoms): 106 s on 16 vCPUs (Intel Xeon).", "the phases, bands and saddle relaxed again in LDA, in our DFT code, with steps from PET-MAD (94 atoms): 1,658 s on 8 vCPUs (AMD EPYC).", "tighter LDA relaxations of the phases in our DFT code (94 atoms): 188 s on 8 vCPUs (AMD EPYC).", "LDA single points in our DFT code, with a search for lower electronic states (94 atoms): 50 s on 16 vCPUs (AMD EPYC).", "HSE06 single points in our DFT code, with a search for lower electronic states (94 atoms): 2,973 s on 16 vCPUs (Intel Xeon 6975P-C).", "r²SCAN+rVV10 single points in our DFT code, with a search for lower electronic states, 2 runs (94 atoms): 76 to 143 s each on 16 vCPUs (AMD EPYC, Intel Xeon 6975P-C)."]}